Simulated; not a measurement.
{"formula": "Ba6RhP2Br3", "space_group": "C2/m", "property": "band gap", "method": {"name": "HSE06, without phonons or spin–orbit coupling, but for the values that name the coupling", "program": "dft", "known_error": "In our tests on 13 compounds of Ru, Rh or Os without moments, to which it gave under 2.3 eV, HSE06's gap was always wider than the measured one, by 0.35 eV on average."}, "notes": ["HSE06's band edges were sought on its k-mesh, at points where the ground state's bands lie at or near their edges, and where its own levels pointed to a narrower gap. So a place that symmetry doesn't fix is usually taken from those bands, and is only rough.", "Coordinates of k are in the reciprocal axes of the conventional cell."], "values": {"band_gap_eV": 1.99, "gap_type": "indirect, but nearly direct", "valence_top_at": "near k = (0.52, 0, 0.02)", "conduction_bottom_at": "zone-boundary point k = (0, 1, 0.5)", "least_direct_gap_eV": 2.01, "least_direct_gap_at": "zone-boundary point k = (0, 1, 0.5)", "band_gap_with_spin_orbit_eV": 1.99}, "structure": {"cell": {"a": 7.972, "b": 13.808, "c": 8.254, "beta": 108.79}, "sites": [["Ba", "4i", 0.254, 0, 0.7888], ["Ba", "8j", 0.2328, 0.1623, 0.2115], ["Rh", "2a", 0, 0, 0], ["P", "4g", 0, 0.3334, 0], ["Br", "2d", 0, 0.5, 0.5], ["Br", "4h", 0, 0.1684, 0.5]], "relaxed_in": "r²SCAN+rVV10", "starting_structure": "a calculated one from the Alexandria database"}, "ground_state": {"method": "r²SCAN+rVV10", "program": "dft", "energy_above_hull_meV_per_atom": 0, "band_gap_eV": 1.78, "magnetic_order": "none"}, "notes_on_the_results": {"notes": ["Spin–orbit coupling doesn't change the gap in r²SCAN on this structure, and so is taken not to change HSE06's."]}, "run_times": {"this_property": ["HSE06 single point with band energies (12 atoms, 3×3×3 k-mesh, bands at 9 k-points): 42 s on 16 vCPUs (Intel Xeon).", "r²SCAN single point, 2 runs (12 atoms): 12 s (3×3×3 k-mesh) and 28 s (100 k-points) on 4 vCPUs (Intel Xeon).", "r²SCAN single point with band energies, 2 runs (12 atoms, 3×3×3 k-mesh): 6 s (bands at 62 k-points) and 24 s (bands at 82 k-points) on 16 vCPUs.", "r²SCAN single point with band energies (12 atoms, 3×3×3 k-mesh, bands at 22 k-points): 21 s on 4 vCPUs (Intel Xeon).", "r²SCAN+SOC single point with band energies (12 atoms, 3×3×3 k-mesh, with a search for the band edges over many further k-points): 26 s on 16 vCPUs (Intel Xeon).", "Together these used 30 vCPU-minutes.", "Of these, the runs added for a study of the band edges with spin–orbit coupling (methods run: r²SCAN, r²SCAN+SOC) used 19 vCPU-minutes.", "A calculation may also rest on runs that weren't added for it."]}}